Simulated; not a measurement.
{"formula": "NaAgS5", "space_group": "P2/c", "property": "effective masses", "method": {"name": "r²SCAN+rVV10 without spin–orbit coupling or phonons, as the bare bands' conductivity masses, averaged over each edge's carriers at 300 K", "program": "The DFT code and BoltzTraP2 26.3.1", "known_error": "In our tests against HSE06 with spin–orbit coupling, r²SCAN's mean masses were 8% off for the electrons of 12 semiconductors and 13% off for the holes of nine, which were mostly too light."}, "notes": ["A carrier's mass is the harmonic mean over directions.", "The distance to the next band is the least at one k-point, among the states within 0.1 eV of the edge.", "Coordinates of k are in the reciprocal axes of the conventional cell.", "The remaining notes are on the crystal's structure and ground state.", "r²SCAN+rVV10 puts Cu's and Ag's filled d levels too high, so such a compound's gap is typically 0.6 to 1.1 eV too narrow, and can close."], "values": {"electron_mass_mₑ": 0.64, "electron_masses_by_direction_mₑ": {"at 5° from the normal to the ab plane": 0.36, "along b": 0.84, "at 5° from a": 1.4}, "electron_density_of_states_mass_mₑ": 0.71, "effective_density_of_conduction_states_at_300_K_per_cm3": 1.5e+19, "conduction_bottom_at": "Γ", "distance_to_the_next_conduction_band_eV": 0.46, "hole_mass_mₑ": 1.7, "hole_masses_by_direction_mₑ": {"at 11° from c": 0.99, "along b": 1.8, "at 11° from the normal to the bc plane": 6.0}, "hole_density_of_states_mass_mₑ": 2.4, "effective_density_of_valence_states_at_300_K_per_cm3": 9.5e+19, "valence_top_at": "zone-boundary point k = (0.5, 0, 0)", "distance_to_the_next_valence_band_eV": 0.01}, "structure": {"cell": {"a": 8.542, "b": 4.35, "c": 10.455, "beta": 123.36}, "sites": [["Na", "2e", 0, 0.2079, 0.25], ["Ag", "2b", 0.5, 0.5, 0], ["S", "2f", 0.5, 0.8855, 0.25], ["S", "4g", 0.2077, 0.2818, 0.9385], ["S", "4g", 0.2683, 0.1656, 0.1528]], "relaxed_in": "r²SCAN+rVV10", "starting_structure": "a calculated one from the Alexandria database"}, "ground_state": {"method": "r²SCAN+rVV10", "program": "dft", "energy_above_hull_meV_per_atom": 60, "magnetic_order": "none"}, "run_times": {"this_property": ["r²SCAN+rVV10 single point with band energies, 6 runs (14 atoms, 32 k-points): from 7 s (bands at 50 k-points) to 20 s (bands at 320 k-points) on 16 vCPUs (Intel Xeon), summing to 77 s.", "BoltzTraP2, band interpolation and Boltzmann transport (14 atoms, 5 bands, 557 irreducible k-points): 16 s on 4 vCPUs (AMD EPYC).", "Together these used 22 vCPU-minutes."]}}